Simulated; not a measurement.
{"formula": "ScHf3Zr3", "space_group": "P6_3/m", "property": "plasma frequency and Fermi velocity", "method": {"name": "r²SCAN", "program": "The DFT code and BoltzTraP2 26.3.1", "known_error": "In our tests on 28 metals, its plasma frequencies missed the measured ones by 13% in the median and were mostly too high, most of all in the magnets Fe and FeSn, at 1.7 and 2.6 times the measured."}, "notes": ["BoltzTraP2 interpolated the bands from 1558 irreducible k-points. The sums over the Fermi surface are at 300 K, without spin–orbit coupling. The plasma frequency is Drude's, unscreened. All electrons are taken to have one mean free path λ, which isn't calculated. Correlations that make electrons heavier are left out."], "values": {"plasma_frequency_eV": 2.93, "rms_fermi_velocity_1e5_m_per_s": 3.54, "resistivity_times_mean_free_path_1e-16_ohm_m2": 21.5, "lowest_plasma_frequency_eV": 2.77, "highest_plasma_frequency_eV": 3.23, "resistivity_times_mean_free_path_along_best_axis_1e-16_ohm_m2": 17.4, "resistivity_times_mean_free_path_along_worst_axis_1e-16_ohm_m2": 24.4}, "structure": {"cell": {"a": 8.566, "c": 5.076}, "sites": [["Sc", "2c", "1/3", "2/3", 0.25], ["Hf", "6h", 0.046, 0.2337, 0.25], ["Zr", "6h", 0.4699, 0.3774, 0.25]], "relaxed_in": "r²SCAN", "starting_structure": "a calculated one from the Alexandria database"}, "ground_state": {"method": "r²SCAN", "program": "dft", "energy_above_hull_meV_per_atom": 12, "magnetic_order": "none"}, "notes_on_the_results": {"notes": ["The plasma frequency is 2.77 eV in the ab plane and 3.23 along c, with a root mean square of 2.93. On their own k-mesh, these sums have 0.61 states per eV and atom at the Fermi level.", "The resistivity times λ is 24.4 × 10⁻¹⁶ Ω m² in the ab plane and 17.4 along c, with a harmonic mean of 21.5."]}, "run_times": {"this_property": ["r²SCAN single point with band energies, 10 runs (14 atoms, 200 k-points): from 12 s (bands at 40 k-points) to 60 s (bands at 320 k-points) on 16 vCPUs, summing to 6.6 min.", "BoltzTraP2, band interpolation and Boltzmann transport, 5 runs (14 atoms): from 5 s (13 bands, 40 irreducible k-points) to 27 s (17 bands, 1,558 irreducible k-points) on 4 vCPUs (AMD EPYC), summing to 49 s.", "Together these used 1.8 vCPU-hours."]}}